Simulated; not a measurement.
{"formula": "Y5MgCu4", "space_group": "P4/mmm", "property": "orbital make-up of the electronic states", "method": {"name": "r²SCAN, with Löwdin's projections of the states", "program": "our DFT code", "known_error": "In our tests on 61 crystals, our DFT code and VASP agreed within 0.05 eV on a centre and 1 point on a share nine times in ten, but another choice of orbitals often changes a share by 10 to 60% of itself, and typically moves a centre by 0.1 eV, or by 0.3 for an early metal's d and 0.7 for a metal's p."}, "notes": ["Our DFT code projects the states on free atoms' orbitals, made orthogonal by Löwdin's method, and our own script averages over energy, so counts and shares are approximate.", "A shell's centre is the mean energy of the middle 80% of its filled states, over all its element's atoms, and its marks are the means around their 10% and 90% points. Its count includes its share of the bonds, so a formally empty shell has one too.", "Energies are from the Fermi level, and states are counted down to −12 eV, or −17 for Y 4d. A shell may have gaps between its marks, so its centre is a mean and needn't be a level. Weight in a distant band can pull a mark far out, and the centre too.", "Densities of states are of both spins, and are converged to about 5%, except beside narrow peaks and in dips. Those at the Fermi level are averaged over about 0.1 eV, so beside a steep edge they take in its tail.", "The rest of the states lies in shells that aren't named, such as most elements' outer s, or in no orbital, as between the atoms. Most metals' empty p shells aren't projected on, so their neighbours' counts and shares take in part of that weight.", "The d shell of Y is wide enough to take in part of the neighbours' states, so its weight in the filled states and at the Fermi level can be too high."], "structure": {"cell": {"a": 3.478, "c": 18.374}, "sites": [["Y", "1a", 0, 0, 0], ["Y", "2g", 0, 0, 0.1879], ["Y", "2g", 0, 0, 0.3737], ["Mg", "1d", 0.5, 0.5, 0.5], ["Cu", "2h", 0.5, 0.5, 0.0935], ["Cu", "2h", 0.5, 0.5, 0.2845]], "relaxed_in": "r²SCAN", "starting_structure": "a calculated one from the Alexandria database"}, "values": {"filled_shells": {"Y 4d": {"electrons_per_atom": 2.3, "centre_eV": -1.82, "lower_mark_eV": -3.9, "upper_mark_eV": -0.3}, "Cu 3d": {"electrons_per_atom": 9.7, "centre_eV": -3.15, "lower_mark_eV": -3.5, "upper_mark_eV": -2.7}}, "states_at_the_fermi_level_per_eV_per_atom": 0.66, "mean_states_per_eV_per_atom_in_ranges_from_the_fermi_level": {"−1.5 to 0 eV": 0.64, "−0.3 to 0 eV": 0.63, "0 to 0.3 eV": 0.6, "0 to 1.5 eV": 0.78}, "shares_at_the_fermi_level_percent": {"Y 4d": 66, "Cu 3d": 6, "the rest": 27}, "states_at_the_fermi_level_per_eV_per_atom_of_its_element": {"Y 4d": 0.88, "Cu 3d": 0.1}}, "ground_state": {"method": "r²SCAN", "program": "our DFT code", "energy_above_hull_meV_per_atom": 22, "magnetic_order": "none"}, "notes_on_the_results": {"notes": ["Within 1.5 eV of the Fermi level the density of states, per eV and atom and averaged over about 0.1 eV, is highest (1.46) at +0.70 eV. It stays above half of that from +0.33 to +0.88 eV. Within 1.5 eV of the Fermi level it is lowest (0.33) at the lower end of that range."]}, "run_times": {"this_property": ["Our DFT code, r²SCAN single point with density of states (10 atoms, 300 k-points, 1,444-point k-mesh for the density of states): 21 s on 16 vCPUs (AMD EPYC)."]}}